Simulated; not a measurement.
{"formula": "Rb2LiLaCl6", "space_group": "Fm-3m", "property": "Bader charges", "method": {"name": "r²SCAN+rVV10, with Bader's analysis of the density", "program": "our DFT code", "known_error": "In our tests on over 100 crystals, our DFT code's and VASP's mean charges of an element differed by 0.01 e in the median, and by about 0.3 e at most, in perchlorates, where our DFT code's match a calculation with all the electrons."}, "notes": ["A Bader charge is not an oxidation state: in a salt it's usually smaller, and in an alloy it also counts how the atoms share the space.", "Our own script averages the atoms' charges, and gives any maximum of the density on a bond between two like atoms of a non-metal or metalloid to those atoms.", "The remaining notes are on the crystal's structure and ground state.", "The gap of a halide in r²SCAN+rVV10 is typically 25 to 35% too narrow, by our tests."], "values": {"mean_charges_e": {"Rb": 0.89, "Li": 0.91, "La": 2.08, "Cl": -0.8}, "mean_basin_volumes_Å3": {"Rb": 30.7, "Li": 3.5, "La": 19.9, "Cl": 34.3}}, "structure": {"cell": {"a": 10.512}, "sites": [["Rb", "8c", 0.25, 0.25, 0.25], ["Li", "4a", 0, 0, 0], ["La", "4b", 0.5, 0.5, 0.5], ["Cl", "24e", 0.2388, 0, 0]], "relaxed_in": "r²SCAN+rVV10", "starting_structure": "a calculated one from the Alexandria database"}, "ground_state": {"method": "r²SCAN+rVV10", "program": "our DFT code", "energy_above_hull_meV_per_atom": 63, "magnetic_order": "none"}, "run_times": {"this_property": ["Our DFT code, r²SCAN+rVV10 single point with Bader charges (10 atoms, 5×5×5 k-mesh): 26 s on 4 vCPUs (Intel Xeon)."]}}